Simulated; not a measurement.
{"formula": "PdCrTiO6", "space_group": "P4_2nm", "property": "altermagnetism and spin splitting", "method": {"name": "r²SCAN", "program": "dft", "known_error": "Its classing of a given order agreed with a second analysis for all 137 antiferromagnets in our tests, so it is as sure as the calculated order and structure."}, "notes": ["These values belong to the calculated collinear order, which may well not be the real one, and another order would have others.", "In the calculated order, spins are opposed in half of the Cr–Cr pairs at 4.52 Å and in half at 5.50 Å. The real crystal's pattern can be another.", "The remaining notes are on the crystal's structure and ground state.", "r²SCAN can choose the wrong magnetic order, or give one to a crystal that really has none."], "caution": "The crystal's structure or ground state is in some doubt; see the notes after the results.", "values": {"is_altermagnet": false, "largest_spin_moment_within_a_sphere_μB": 1.63, "best_other_order_less_best_altermagnet_meV_per_magnetic_atom": -11}, "structure": {"cell": {"a": 4.522, "c": 8.94}, "sites": [["Pd", "2a", 0, 0, 0], ["Cr", "2a", 0, 0, 0.3352], ["Ti", "2a", 0, 0, 0.6659], ["O", "4c", 0.1907, 0.1907, 0.4995], ["O", "4c", 0.1941, 0.1941, 0.1744], ["O", "4c", 0.2046, 0.2046, 0.829]], "relaxed_in": "r²SCAN", "starting_structure": "a calculated one from the Alexandria database"}, "ground_state": {"method": "r²SCAN", "program": "dft", "energy_above_hull_meV_per_atom": 44, "magnetic_order": "antiferromagnetic"}, "notes_on_the_results": {"notes": ["It isn't an altermagnet, since a translation takes one spin's atoms to the other's, which makes the two spins' bands the same at every k-point. Of the orders that were searched, the best altermagnet lies 11 meV per Cr higher.", "The remaining notes are on the crystal's structure and ground state.", "In its magnetic order, a distortion strains the crystal by up to 0.4% and shifts atoms by up to 0.05 Å, which is averaged out in the structure that is given.", "Without a U, the gap in r²SCAN of a compound with moments on an open d shell can be several times too narrow."]}}